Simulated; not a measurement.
{"formula": "Cs7Fe4F15", "space_group": "P2_1/c", "property": "band gap", "method": {"name": "HSE06, without phonons or spin–orbit coupling", "program": "dft", "known_error": "In our tests on 44 magnetic insulators of 3d metals, HSE06 missed the measured gap, mostly an edge of absorption, by 0.7 eV on average, and was usually too wide."}, "notes": ["Excitations within a partly filled d shell can absorb light far below this gap.", "Coordinates of k are in the reciprocal axes of the conventional cell.", "The remaining notes are on the crystal's structure and ground state.", "r²SCAN+U can choose the wrong magnetic order, or give one to a crystal that really has none."], "structure": {"cell": {"a": 7.822, "b": 11.065, "c": 11.89, "beta": 92.39}, "sites": [["Cs", "2a", 0, 0, 0], ["Cs", "4e", 0.1582, 0.1511, 0.3039], ["Cs", "4e", 0.3281, 0.0021, 0.6686], ["Cs", "4e", 0.4996, 0.1805, 0.0275], ["Fe", "4e", 0.0771, 0.6647, 0.929], ["Fe", "4e", 0.2634, 0.672, 0.7271], ["F", "2c", 0, 0, 0.5], ["F", "4e", 0.0248, 0.6031, 0.7546], ["F", "4e", 0.1499, 0.2366, 0.5598], ["F", "4e", 0.1706, 0.7362, 0.0825], ["F", "4e", 0.1739, 0.6834, 0.3351], ["F", "4e", 0.3105, 0.591, 0.8972], ["F", "4e", 0.3365, 0.5204, 0.6408], ["F", "4e", 0.4933, 0.7439, 0.726]], "relaxed_in": "r²SCAN+U (U = 2.5 eV on Fe)", "starting_structure": "a measured one from the Crystallography Open Database"}, "values": {"band_gap_eV": 3.43, "gap_type": "direct", "valence_top_at": "Γ", "conduction_bottom_at": "Γ", "least_direct_gap_eV": 3.43, "sizes_of_the_largest_moments_within_atomic_spheres_μB": {"Fe": 3.42}}, "ground_state": {"method": "r²SCAN+U", "program": "dft", "energy_above_hull_meV_per_atom": 9, "band_gap_eV": 2.99, "magnetic_order": "antiferromagnetic"}, "notes_on_the_results": {"notes": ["The valence bands are as high at the zone-boundary point k = (0.5, 0, 0), to within 0.01 eV."]}, "run_times": {"this_property": ["HSE06 single point with band energies, 2 runs (52 atoms, 6 k-points, bands at 6 k-points, spin-polarised): 4.0 to 4.6 min each on 32 vCPUs (Intel Xeon).", "PBEsol+U single point, 2 runs (52 atoms, 4 k-points, spin-polarised): 33 to 72 s each on 4 vCPUs (AMD EPYC).", "PBEsol+U search for the lowest filling of the orbitals (52 atoms, 4 k-points, spin-polarised, light settings): 4.0 min on 16 vCPUs (Intel Xeon).", "Together these used 5.8 vCPU-hours."]}}